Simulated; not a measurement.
{"formula": "Cs2ThPuS4", "space_group": "P2/m", "property": "plasma frequency and Fermi velocity", "method": {"name": "r²SCAN+rVV10", "program": "The DFT code and BoltzTraP2 26.3.1", "known_error": "In our tests on 28 metals, its plasma frequencies missed the measured ones by 13% in the median and were mostly too high, most of all in the magnets Fe and FeSn, at 1.7 and 2.6 times the measured."}, "notes": ["BoltzTraP2 interpolated the bands from 326 irreducible k-points. The sums over the Fermi surface are at 300 K, without spin–orbit coupling. The plasma frequency is Drude's, unscreened. All electrons are taken to have one mean free path λ, which isn't calculated. Correlations that make electrons heavier are left out.", "In reality an actinide's 5f bands are much changed by spin–orbit coupling and by correlation, which are left out, so these figures are only a rough guide wherever those bands reach the Fermi level.", "These are the figures of the magnetic order that is given, and can change much with that order.", "The remaining notes are on the crystal's structure and ground state.", "A partly filled 5f shell has several states in r²SCAN, and a calculation can end in one that is up to 0.1 eV per atom above the lowest, with another gap and another ranking of the magnetic orders. In our tests, r²SCAN's volumes for metals with moments on plutonium ran from 6% too small to 10% too large.", "The ground state's moments on plutonium are the spins alone, without the orbital moments that spin–orbit coupling brings. The real moments on plutonium, and their order, may be quite different, and in many such metals they vanish.", "DFT can miss strong correlation in the 5f bands of plutonium, so the real states at the Fermi level may be quite different.", "r²SCAN+rVV10 can give a metal moments that are too large, or that the real one lacks, and can choose the wrong order."], "caution": "The crystal's structure or ground state is in some doubt; see the notes after the results.", "values": {"plasma_frequency_eV": 0.95, "rms_fermi_velocity_1e5_m_per_s": 1.64, "resistivity_times_mean_free_path_1e-16_ohm_m2": 109, "lowest_plasma_frequency_eV": 0.45, "highest_plasma_frequency_eV": 1.16, "resistivity_times_mean_free_path_along_best_axis_1e-16_ohm_m2": 73.1, "resistivity_times_mean_free_path_along_worst_axis_1e-16_ohm_m2": 509}, "structure": {"cell": {"a": 7.244, "b": 4.185, "c": 8.391, "beta": 106.66}, "sites": [["Cs", "1a", 0, 0, 0], ["Cs", "1e", 0.5, 0.5, 0], ["Th", "1f", 0, 0.5, 0.5], ["Pu", "1g", 0.5, 0, 0.5], ["S", "2m", 0.2245, 0, 0.6883], ["S", "2n", 0.2634, 0.5, 0.3139]], "relaxed_in": "r²SCAN+rVV10", "starting_structure": "a calculated one from the Alexandria database"}, "ground_state": {"method": "r²SCAN+rVV10", "program": "dft", "energy_above_hull_meV_per_atom": 26, "magnetic_order": "antiferromagnetic"}, "notes_on_the_results": {"notes": ["The plasma frequency is 1.16 eV along a, 1.08 along b and 0.45 normal to the ab plane, with a root mean square of 0.95. On their own k-mesh, these sums have 0.39 states per eV and atom at the Fermi level.", "The resistivity times λ is 73.1 × 10⁻¹⁶ Ω m² along b, 83.7 along a and 509 normal to the ab plane, with a harmonic mean of 109.", "The remaining notes are on the crystal's structure and ground state.", "Spin–orbit coupling takes the ground state's density of states at the Fermi level from 0.40 to 0.66 per eV per atom. So large a change may come from a sharp peak, and is then unreliable."]}, "run_times": {"this_property": ["r²SCAN+rVV10 single point with band energies, 5 runs (16 atoms, 180 k-points, spin-polarised): from 4.2 min (bands at 46 k-points) to 11 min (bands at 326 k-points) on 16 vCPUs (Intel Xeon), summing to 31 min.", "BoltzTraP2, band interpolation and Boltzmann transport, 3 runs (16 atoms, 16 bands): from 2 s (46 irreducible k-points) to 4 s (326 irreducible k-points) on 4 vCPUs (AMD EPYC), summing to 9 s.", "Together these used 8.3 vCPU-hours."]}}